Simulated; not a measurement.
{"material": "amorphous Ge₁₆Se₇₅Te₉", "nominal_atomic_percent": {"Ge": 16.0, "Se": 75.0, "Te": 9.0}, "how_its_cells_were_made": "A learned potential (a NEP) cooled 6 melts of about 100 atoms (starting temperature 1200 K) at 0.7 K/ps, under 0.3 GPa, and another, PET-MAD, annealed them. VASP, in r²SCAN+rVV10 without spin, then relaxed each glass's atoms and volume at 0 K. The melts were cooled under a load, which was chosen to bring six trial glasses near their measured densities. So fast a quench leaves more disorder than a real glass has, and the composition may really crystallise or unmix.", "cell": "Number 5 of 6. One cell's values scatter about the glass's.", "atoms_in_the_cell": {"Ge": 16, "Se": 75, "Te": 9}, "structure": {"method": "A learned potential's quench, last relaxed in r²SCAN+rVV10 by our DFT code.", "cubic_cell_side_angstrom": 14.711, "positions_angstrom": {"Ge": [[2.51, 2.88, 9.23], [6.03, 13.94, 12.1], [2.79, 9.09, 3.84], [14.16, 9.24, 4.98], [7.48, 1.74, 13.15], [2.44, 10.52, 11.06], [4.81, 8.13, 11.07], [8.68, 10.87, 5.75], [7.17, 14.01, 5.87], [14.65, 2.4, 6.67], [5.35, 5.17, 9.36], [11.96, 2.19, 4.37], [2.03, 3.86, 4.32], [14.49, 7.03, 0.14], [13.92, 8.95, 11.9], [2.56, 3.31, 1.38]], "Se": [[7.37, 2.13, 0.78], [6.19, 6.66, 12.36], [8.56, 3.35, 3.95], [12.8, 6.9, 8.62], [1.05, 9.37, 6.77], [12.79, 7.3, 5.0], [8.31, 14.25, 12.81], [7.05, 4.48, 5.24], [4.81, 12.52, 13.62], [9.13, 13.05, 4.94], [7.69, 0.77, 7.66], [9.51, 10.49, 7.96], [3.13, 8.84, 12.59], [14.5, 2.6, 13.86], [10.0, 5.92, 13.9], [12.31, 13.87, 0.2], [8.33, 5.98, 0.97], [2.64, 12.5, 12.57], [8.26, 6.57, 5.35], [5.19, 8.08, 1.25], [13.09, 0.12, 4.71], [5.61, 0.39, 8.71], [4.44, 3.47, 7.96], [13.76, 5.74, 13.0], [0.11, 10.69, 10.61], [9.71, 9.33, 4.24], [7.62, 5.71, 8.95], [6.2, 9.94, 10.42], [5.28, 1.48, 12.27], [2.97, 1.17, 0.44], [11.09, 7.62, 0.36], [9.07, 12.15, 1.47], [5.84, 13.09, 9.92], [1.73, 5.92, 5.51], [11.63, 2.65, 2.07], [14.42, 9.32, 14.19], [6.95, 13.31, 0.96], [5.38, 4.55, 11.68], [8.65, 3.4, 11.91], [9.81, 11.24, 14.16], [3.56, 10.48, 9.11], [0.43, 3.82, 8.51], [1.98, 6.72, 1.05], [5.74, 12.33, 6.84], [12.72, 6.51, 1.65], [0.15, 6.85, 11.26], [11.6, 9.27, 11.39], [8.32, 9.23, 11.43], [6.45, 7.38, 3.2], [11.99, 1.43, 10.83], [5.99, 0.5, 4.19], [2.24, 0.49, 9.16], [9.87, 13.35, 9.99], [12.2, 11.03, 2.74], [2.42, 3.77, 11.43], [13.3, 3.89, 5.41], [0.61, 9.07, 2.92], [6.34, 10.44, 5.56], [0.7, 0.62, 0.02], [3.67, 7.05, 4.77], [10.99, 12.28, 8.16], [13.35, 0.44, 7.03], [2.6, 10.69, 5.61], [0.15, 2.66, 11.49], [11.69, 13.83, 11.32], [9.85, 2.05, 5.49], [0.5, 3.47, 2.52], [8.34, 9.38, 13.76], [2.8, 5.0, 14.41], [11.49, 7.87, 6.83], [4.06, 10.0, 2.03], [3.91, 7.02, 9.17], [12.83, 11.23, 4.99], [4.09, 3.8, 3.14], [2.0, 1.87, 5.64]], "Te": [[11.06, 6.98, 10.4], [1.52, 0.11, 11.62], [5.4, 13.09, 2.92], [6.41, 4.47, 0.46], [7.86, 9.43, 2.48], [10.58, 0.35, 1.62], [13.93, 12.6, 1.7], [11.01, 2.79, 12.71], [7.18, 7.7, 7.39]]}}, "density": {"method": "The volume that VASP's r²SCAN+rVV10 gave after the learned potential's quench.", "known_error": "It was about 4% under the measured density in 32 chalcogenide glasses and films.", "g_per_cm3": 4.29}, "thermal_conductivity": {"method": "Calculated by the harmonic theory of Allen and Feldman, in r²SCAN+rVV10 without spin, by our plane-wave PAW DFT code. That relaxed the cell's atoms again at its volume, to 0.003 eV/Å, and found its force constants by perturbation theory, at 300 eV and Γ. They were interpolated to 4×4×4 wavevectors, with the long-ranged forces of the Born charges. A mode's diffusivity sums its couplings to the others by the heat flux, and we gave that sum's delta function a Gaussian's standard deviation of 0.35 meV, which is four spacings of the lower half of the modes. The modes have Bose–Einstein statistics, and the structure is frozen at every temperature. Anharmonicity, the long free paths of sound waves, any electrons' heat and a film's interfaces are left out.", "known_error": "It usually reads low, and it failed its check on changes. For about 35 chalcogenide glasses and films at room temperature, it gave a median of about 0.75 of the measured value, and 0.6 to 1.15 for eight in ten. Most bulk selenides read about 0.7, as did Ge₂Sb₂Te₅, the best-measured film, while one laboratory's films and two Te-rich glasses mostly read high. It followed the changes among bulk Ge–Ga–Se glasses, but among like tellurides it did worse than assuming none. Other temperatures are unchecked, and many such glasses soften or crystallise below 600 K.", "at_300_k_w_per_m_k": 0.126, "along_x_y_and_z_at_300_k_w_per_m_k": [0.117, 0.123, 0.138], "by_temperature_w_per_m_k": {"100 K": 0.116, "150 K": 0.122, "200 K": 0.124, "250 K": 0.125, "300 K": 0.126, "400 K": 0.127, "500 K": 0.127, "600 K": 0.127}}, "dielectric_response": {"method": "Perturbation theory in r²SCAN+rVV10 by our DFT code, on one shifted k-point, with the ions' part from the harmonic modes at Γ. One soft mode can dominate that part in a cell.", "known_error": "These weren't checked against measurements, and defect levels in a quenched cell's gap can inflate them. In 99 chalcogenide cells the electronic constant was a median 6% above that of a method in VASP, and the static one 9%. In this cell, the program warned that the k-points may be too few for this response.", "electronic_dielectric_constant": 7.55, "static_dielectric_constant": 10.8, "mean_born_charges_e": {"Ge": 2.42, "Se": -0.63, "Te": 0.93}}, "run_times": ["r²SCAN+rVV10 relaxation, perturbation theory with a field and Allen–Feldman sums in our DFT code (100 atoms): 1,249 s on 16 vCPUs (AMD EPYC)."]}